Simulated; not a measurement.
{"formula": "TiGeTe6", "space_group": "C2/m", "property": "point defect", "of": {"defect": "Sb on Te's site", "site": ["Te", "4i", 0.0893, 0, 0.1163]}, "method": {"name": "r²SCAN+rVV10 supercell at one k-point, searched from several starting structures in PBEsol, corrected for its size, and set against HSE06's band edges", "program": "VASP 6.6.1, with our DFT code for the band edges and the permittivity, and pydefect 0.10.1 for the correction", "known_error": "Twenty-four acceptors' levels were 0.26 eV from measured ones on average, and mostly too deep; formation energies were 0.5 eV off for Schottky and Frenkel pairs, nearly all in halides, and a like calculation of neutral oxygen vacancies was 0.8 eV off."}, "notes": ["Only the nearest neighbours are listed, so longer bonds may be left out."], "caution": "Some of these results are doubtful; see the notes after them.", "structure": {"cell": {"a": 14.289, "b": 3.916, "c": 17.631, "beta": 104.96}, "sites": [["Ti", "4i", 0.2357, 0, 0.2598], ["Ge", "4i", 0.2203, 0, 0.4066], ["Te", "4i", 0.0893, 0, 0.1163], ["Te", "4i", 0.1281, 0, 0.6545], ["Te", "4i", 0.1831, 0, 0.8202], ["Te", "4i", 0.3456, 0, 0.9812], ["Te", "4i", 0.3746, 0, 0.5361], ["Te", "4i", 0.4149, 0, 0.7459]], "relaxed_in": "r²SCAN+rVV10", "starting_structure": "a calculated one from the Materials Project"}, "values": {"host_band_gap_eV": 0.56, "stable_charges": [1, -1], "further_charges_may_be_stable": true, "transition_levels": [{"charges": "+1/-1", "above_valence_band_eV": 0.2, "below_conduction_band_eV": 0.36}], "formation_energy_with_fermi_level_at_valence_band_top_eV": {"+1": 0.33, "-1": 0.73}, "formation_energy_with_fermi_level_in_mid_gap_eV": 0.45, "growth_for_these_energies": {"favours_the_defect": "most", "chemical_potentials_from_elements_at_0_K_eV": {"Sb": -0.31, "Te": -0.01}, "in_equilibrium_with": ["solid TiTe₂ from the Materials Project", "solid GeSbTe₃ (structure by analogy)"]}}, "ground_state": {"method": "r²SCAN+rVV10", "program": "our DFT code", "energy_above_hull_meV_per_atom": 0, "magnetic_order": "none"}, "notes_on_the_results": {"notes": ["Charges from +1 to −1 were calculated, in a supercell of 80 atoms whose images lie 12.1 Å apart. There, at one mean-value k-point, away from Γ, VASP relaxed eleven defect structures with PBEsol, and then, with r²SCAN+rVV10, the best at each charge that the defect held. A relaxation stops, often at its first step in the second functional, once it is predicted to gain under 4 meV more in the first or 8 meV in the second, and that gain is counted. One that runs out of steps may have up to 50 meV left. The size correction (after Kumagai and Oba) uses a static permittivity of 9 to 66 by axis, from our DFT code's perturbation theory with r²SCAN. That functional gives this crystal a direct gap of only 0.53 eV, so the permittivity is a rough one, from a coarse k-mesh that avoids the points of high symmetry. Of three sites it is on the one that is lowest at a charge of −1, by 0.02 and 0.50 eV in PBEsol. Its other charges were started only there, and on another site its levels may differ. Of the six sites that Te has, only three were calculated.", "Aligned by the mean electrostatic potential, HSE06's valence-band top lies 0.06 eV below r²SCAN+rVV10's, and its conduction-band bottom 0.12 eV above r²SCAN+rVV10's, whose gap is 0.38 eV with the supercell's settings. These values leave out spin–orbit coupling, which narrows the ground state's gap by 0.05 eV. Unless it is said below, a deep level stays put while those edges move, so its depth changes by that edge's shift.", "The level (+1/−1) is where those two charges cross, but the charge 0 may be stable between them, since the search for a trapped hole found only one that is spread over many atoms, whose depth this method can't give. The charge of +1 may not be stable at all, since the state at a charge of 0 may lie lower.", "At a charge of −1, it has 1 Ti at 2.87 Å and 4 Te at 2.93 to 3.13 Å, where Te had 1 Ti at 2.84 Å and 4 Te at 2.91 to 3.13 Å. At a charge of +1, it has 4 Te at 2.89 to 3.19 Å and 1 Ti at 3.36 Å, where Te had 1 Ti at 2.84 Å and 4 Te at 2.91 to 3.13 Å, and lies 0.5 Å off the site.", "These further numbers aren't settled. A state at a charge of 0 isn't counted, since a carrier might trap itself more deeply. If it is counted, then by r²SCAN+rVV10's own states, at +1, 0 and −1, the metastable (0/−1) lies 0.16 eV above the valence-band top. A carrier in a wide orbital is counted from its band edge there, and moves with it from r²SCAN to HSE06. The energy of so spread a hole depends on the cell. At its one k-point, the perfect crystal's highest filled level lies 0.04 eV below the valence-band top.", "The remaining notes are on the crystal's structure and ground state.", "In r²SCAN+rVV10, a gap as narrow as this crystal's is often half the real one, or less."]}, "run_times": {"this_property": ["Our DFT code, r²SCAN single point (16 atoms, 24 k-points): 12 s on 4 vCPUs (AMD EPYC).", "Our DFT code, r²SCAN single point (16 atoms, 90 k-points): 7 s on 16 vCPUs (AMD EPYC).", "Our DFT code, r²SCAN single point with band energies, 4 runs (16 atoms, 60 k-points): from 11 s (bands at 11 k-points) to 37 s (bands at 88 k-points) on 16 vCPUs (AMD EPYC), summing to 91 s.", "Our DFT code, HSE06 single point with band energies (16 atoms, 40 k-points, bands at 9 k-points): 6.9 min on 32 vCPUs (AMD EPYC).", "Our DFT code, HSE06 single point (16 atoms, 40 k-points): 4.3 min on 32 vCPUs (AMD EPYC).", "Our DFT code, r²SCAN single point with band energies (16 atoms, 48 k-points, bands at 4 k-points): 25 s on 4 vCPUs (AMD EPYC).", "Our DFT code, r²SCAN DFPT permittivity and Born charges with their ground state (16 atoms, 24 k-points): 7.0 min on 16 vCPUs (AMD EPYC).", "Our DFT code, r²SCAN DFPT Γ-point phonons with their ground state (16 atoms, 24 k-points): 36 min on 16 vCPUs (AMD EPYC).", "pydefect, finite-size charge corrections, 10 runs: 2 to 3 s each on 4 vCPUs (AMD EPYC), summing to 26 s.", "Its runs, timed or not, include those on the perfect crystal, and any on an element, but not those behind its hull of competing phases."]}}